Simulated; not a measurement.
{"formula": "ScNi5Ge2", "space_group": "Immm", "property": "electric field gradients and quadrupole couplings", "method": {"name": "r²SCAN", "program": "our DFT code", "known_error": "In our tests on 74 crystals, 83 quadrupole couplings of various elements lay typically 10% from the measured ones, and within 25% four times in five, though small ones can be far off."}, "notes": ["The gradients are for atoms at rest. Vzz is the tensor's principal value of largest size. A coupling is the size of eQVzz/h, for the isotope's tabulated quadrupole moment Q (Stone, IAEA, INDC(NDS)-0833, 2021). A site's number counts its element's sites in the structure's order."], "caution": "Some of these results are doubtful; see the notes after them.", "structure": {"cell": {"a": 3.469, "b": 6.655, "c": 9.087}, "sites": [["Sc", "2a", 0, 0, 0], ["Ni", "2d", 0.5, 0, 0.5], ["Ni", "8l", 0, 0.1897, 0.3615], ["Ge", "4j", 0.5, 0, 0.2452]], "relaxed_in": "r²SCAN", "starting_structure": "a calculated one from the Alexandria database"}, "values": {"sites": {"Sc": {"Vzz_1e21_V_per_m2": 2.03, "asymmetry": 0.85, "Vzz_axis": "along c", "isotope": "45Sc", "quadrupole_coupling_size_MHz": 10.8, "highest_NQR_line_MHz": 2.13}, "Ni1": {"Vzz_1e21_V_per_m2": -0.56, "asymmetry": 0.26, "isotope": "61Ni", "quadrupole_coupling_size_MHz": 2.18, "highest_NQR_line_MHz": 1.1}, "Ni2": {"Vzz_1e21_V_per_m2": 0.86, "asymmetry": 0.89, "isotope": "61Ni", "quadrupole_coupling_size_MHz": 3.36, "highest_NQR_line_MHz": 1.89}, "Ge": {"Vzz_1e21_V_per_m2": 6.76, "asymmetry": 0.18, "isotope": "73Ge", "quadrupole_coupling_size_MHz": 32.0, "highest_NQR_line_MHz": 5.32}}}, "ground_state": {"method": "r²SCAN", "program": "our DFT code", "energy_above_hull_meV_per_atom": 81, "magnetic_order": "none"}, "notes_on_the_results": {"notes": ["The gradient at Ni1 and Ni2 is less sure than the known error says. In our repeats of gradients over 0.3 × 10²¹ V/m² that passed our other checks, our DFT code's and VASP's sizes differed by over a quarter at 17 of 48 sites of Ni and 12 of 44 of Ir, against 4% of all others.", "At Ni1, Ni2 and Ge, a coarser mesh of k-points may change the gradient by up to a quarter, or by 0.04 × 10²¹ V/m² where it is small.", "Where the asymmetry is near 1, Vzz's sign and axis say little."]}, "run_times": {"this_property": ["Our DFT code, r²SCAN single point with electric field gradients, 2 runs (8 atoms): 23 s (1,728 k-points) and 42 s (3,888 k-points) on 16 vCPUs (Intel Xeon)."]}}